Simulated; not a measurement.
{"formula": "MnCoGe", "space_group": "P3m1", "property": "lattice thermal conductivity", "of": {"temperature_K": 300}, "method": {"name": "the phonons' Boltzmann equation with three-phonon, four-phonon and isotope scattering but none by electrons or spins, and wave-like tunnelling between branches, on forces from r²SCAN", "program": "The DFT code, phono3py 4.13 and FourPhonon 1.3, with our own scripts for the force constants", "known_error": "In our test on six metals, against the lattice's part in published calculations that have the electrons' scattering, three came within 15% and three were about 2 to 4 times too high, and four carbides and nitrides that we checked for their high values were 4 to 9 times too high."}, "notes": ["The crystal is taken as perfectly ordered, and any mixing of its elements on one kind of site, as in a solid solution, would usually lower the conductivity, and greatly if their masses differ widely.", "The conductivity is a mean over directions, for the perfect lattice as it is at 0 K, whether or not that survives to this temperature.", "The force constants were fitted to the forces in 84 randomly displaced supercells, without the long-range forces of Born charges, which need a gap.", "The forces are those of the antiferromagnetic state that was calculated, at 0 K. Heat that the spins carry is left out, and so is their scattering of phonons. That scattering would lower the lattice's part, above all where the spins are disordered.", "In r²SCAN the crystal has no gap, or one of under 0.1 eV. Heat that electrons carry, which is most of a good metal's, is left out, and so is their scattering of phonons. In our test, InAs, InSb and black phosphorus, whose calculated gaps are under 0.1 eV, came within 13% of their measured conductivities. Cu, TiC and θ-TaN came within 15% of the lattice's part in published calculations that have that scattering, but W was 4 times as high. Al was about 2 to 3.5 times as high as published even without it. TiN, HfN, TaC and NbC, which were checked for their high values, were 4 to 9 times as high as published lattice parts.", "The strongest bonds set the cubic forces' share, which says little of a loosely held atom.", "The carriers' medians are weighted by the heat that each mode carries, and that of the free path needn't be the product of the other two. These medians follow whichever modes still carry the heat, so more scattering can raise them.", "Branches are counted from the lowest at each wavevector.", "The phonons' mesh has 1,859 wavevectors, and a listed mode's share of the heat is that of all its equivalent wavevectors together. The modes nearest Γ also stand for the longer waves that the mesh misses, so their shares, and those of the lowest frequencies, depend on the mesh.", "Tunnelling between branches is in the conductivity, and is left out of the shares of the heat and of the medians. Tunnelling isn't calculated again for any figure in grains, with one isotope or without four-phonon scattering.", "The grains' walls are taken to scatter every phonon.", "The heat capacity and the diffusivity too are the vibrations' alone.", "The supercells' electrons are smeared by 0.2 eV, which weakens any anomaly that comes from the Fermi surface.", "Wavevectors q are in the reciprocal axes of the conventional cell.", "The remaining notes are on the crystal's structure and ground state.", "r²SCAN puts the magnetic metals Cr, Fe and Co too low in energy beside many of their compounds, so one that has been made can seem unstable, most of all where that element is among its competing phases.", "r²SCAN can give a metal moments that are too large, or that the real one lacks, and can choose the wrong order.", "r²SCAN's large moments on Mn made several metals' volumes over 5% too large in our tests."], "caution": "The crystal's structure or ground state is in some doubt; see the notes after the results.", "structure": {"cell": {"a": 4.05, "c": 5.414}, "sites": [["Mn", "1a", 0, 0, 0], ["Mn", "1a", 0, 0, 0.4982], ["Co", "1b", "1/3", "2/3", 0.218], ["Co", "1c", "2/3", "1/3", 0.7158], ["Ge", "1b", "1/3", "2/3", 0.7558], ["Ge", "1c", "2/3", "1/3", 0.2599]], "relaxed_in": "r²SCAN", "starting_structure": "a calculated one from the Materials Project"}, "values": {"conductivity_W_per_m_K": 3.6, "conductivity_by_axis_W_per_m_K": {"a": 4.3, "b": 4.3, "c": 2.3}, "isotopically_pure_conductivity_W_per_m_K": 3.6, "conductivity_in_100_nm_grains_W_per_m_K": 2.9, "lattice_thermal_diffusivity_mm2_per_s": 1.2, "isochoric_heat_capacity_MJ_per_m3_K": 3.01, "heat_carriers": {"median_free_path_nm": 11, "median_speed_km_per_s": 2.7, "median_lifetime_ps": 4.1, "percent_of_heat_capacity_that_carries_half_the_heat": 1.2}, "frequency_below_which_heat_is_carried_cm-1": {"50%": 75, "90%": 189}, "percent_of_heat_by_frequency_cm-1": {"0 to 25": 9, "25 to 50": 25, "50 to 75": 14, "75 to 100": 19, "100 to 125": 10, "125 to 150": 6, "150 to 175": 4, "175 to 200": 5, "200 to 225": 3, "over 225": 5}, "percent_of_heat_by_branch": {"1": 14, "2": 23, "3": 32, "4": 4, "5": 5, "6": 4, "7 to 18": 18}, "modes_that_carry_the_most_heat": [{"branch": 3, "at": "q = (1/13, 0, 0)", "equivalent_wavevectors": 6, "frequency_cm-1": 42, "speed_km_per_s": 5.8, "lifetime_ps": 21, "percent_of_heat": 7.1}, {"branch": 2, "at": "q = (1/13, 0, 0)", "equivalent_wavevectors": 6, "frequency_cm-1": 22, "speed_km_per_s": 3.0, "lifetime_ps": 34, "percent_of_heat": 3.2}, {"branch": 3, "at": "q = (1/13, 1/13, 1/11)", "equivalent_wavevectors": 12, "frequency_cm-1": 75, "speed_km_per_s": 5.4, "lifetime_ps": 7.5, "percent_of_heat": 2.9}, {"branch": 3, "at": "q = (0, 0, 1/11)", "equivalent_wavevectors": 2, "frequency_cm-1": 25, "speed_km_per_s": 4.3, "lifetime_ps": 48, "percent_of_heat": 2.4}, {"branch": 3, "at": "q = (1/13, 0, 1/11)", "equivalent_wavevectors": 6, "frequency_cm-1": 48, "speed_km_per_s": 5.3, "lifetime_ps": 9.6, "percent_of_heat": 2.3}, {"branch": 3, "at": "q = (0, 1/13, 1/11)", "equivalent_wavevectors": 6, "frequency_cm-1": 47, "speed_km_per_s": 5.2, "lifetime_ps": 9.7, "percent_of_heat": 2.2}, {"branch": 3, "at": "q = (1/13, 1/13, 0)", "equivalent_wavevectors": 6, "frequency_cm-1": 73, "speed_km_per_s": 5.6, "lifetime_ps": 9.8, "percent_of_heat": 2.2}, {"branch": 1, "at": "q = (1/13, 0, 0)", "equivalent_wavevectors": 6, "frequency_cm-1": 18, "speed_km_per_s": 2.5, "lifetime_ps": 28, "percent_of_heat": 1.7}], "heat_capacity_weighted_anharmonic_linewidth_percent_of_frequency": 3.2, "cubic_forces_at_classical_thermal_displacements_percent_of_harmonic": 19, "four_phonon_percent_of_heat_carrying_phonons_scattering": 8, "tunnelling_percent_of_conductivity": 8}, "ground_state": {"method": "r²SCAN", "program": "dft", "energy_above_hull_meV_per_atom": 66, "magnetic_order": "antiferromagnetic", "kind_of_order_is_decided_in_this_method": false}, "notes_on_the_results": {"notes": ["The conductivity would be 9% higher without four-phonon scattering, and unchanged in the relaxation-time approximation.", "Our own correction for the longest sound waves, which phono3py's mesh samples poorly, gives 10% of the conductivity.", "A separate calculation of its harmonic spectrum, by frozen waves, found no imaginary mode at its own wavevectors.", "The remaining notes are on the crystal's structure and ground state.", "The crystal's structure is within 0.1 Å of space group P6_3mc.", "The crystal's relaxation began in space group P6_3/mmc with 6 atoms in the primitive cell, and didn't keep that symmetry.", "The crystal lies 66 meV per atom above another structure of this formula, one built by analogy with a form of MnRhGe, in space group Ima2.", "Another structure of this formula, one from the Materials Project in space group Pnma, lies 45 meV per atom below the crystal.", "The magnetic order is undecided, since the lowest states are too close to rank with confidence.", "Against the structure on which the magnetic orders were first compared, the lowest one's relaxation strains the crystal by up to 1.4% and shifts atoms by up to 0.14 Å."]}, "run_times": {"this_property": ["Drawing of randomly displaced supercells: 1 s on 4 vCPUs (AMD EPYC).", "r²SCAN single point, 94 runs (spin-polarised): from 59 s (36 atoms, 54 k-points) to 8.5 min (48 atoms, 36 k-points) on 16 vCPUs, summing to 3.4 h.", "phono3py and FourPhonon, phonon Boltzmann transport with three-phonon scattering and randomly sampled four-phonon processes, after a fit of force constants to given forces (6 atoms, 1,859 three-phonon q-points): 4.5 min on 16 vCPUs (Intel Xeon).", "Together these used 56 vCPU-hours."]}}